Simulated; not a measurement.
{"series": "Scattering at Cu(110), with an ordered layer", "what_changes": "the layer", "about": "These values are gathered from the members' own records, and the series may have further members that aren't given here. A pair of members is compared in the methods that have both. The methods disagree on it if two put it in opposite orders, each by more than any stated margin, and it's otherwise too close to tell if one is within that margin. Signs are counted likewise. A percentage is null where the mean size is within the margin. Agreement between methods doesn't show that they're right.", "quantities": [{"quantity": "drift_lost", "methods_and_checks": [{"for": ["flat and bare"], "about": "Plane-wave PAW DFT in the DFT code gave the probabilities with which the face reflects each Bloch state at the Fermi level of a half-infinite crystal into each other one. Boltzmann's equation then gave what that costs a current along the face, with the crystal's own band velocities and one mean free path for all states. Nothing is fitted. Each face is flat, and was relaxed in r²SCAN in its smallest repeat. All methods share those structures. Faces and their endings were chosen by their geometry, and not by their energies. drift_lost is 0 for a face that keeps every electron's velocity along it, and 1 for a diffuse one, and it passes 1 where electrons are turned back. One minus it is the specularity that gives a thick film the same resistivity under Fuchs' boundary condition on this crystal's own Fermi surface. That isn't the one that the free-electron formula would fit, nor the share that keeps its wavevector. The added resistivity times the thickness is for one such face on a film that is much thicker than the mean free path, and doesn't depend on that path. Both are means over the current's directions in the face, unless one is named. A point defect's cross-section is the rise in drift_lost over the flat bare face's, times the area for each defect. The atoms are frozen. Left out are roughness on scales beyond the cell, any conduction by surface states or by a covering layer itself, collisions while an electron lingers at the face, and a thin film's own quantised bands. This method missed its lab check. The main method differed from 14 measured rises in resistivity of thin single-crystal films, of 6 elemental metals, by a factor of 1.8 on average (all too low), with a guessed roughness or cover and the other face diffuse. In the one magnet it was over fourfold too low. It differed from 12 measured effects of covering or roughening a face by a factor of 2.0 on average, and on differences between one metal's covers did hardly better than predicting none. Nearly all of those measurements are from one laboratory. No compound has a firm check. Earlier calculations of scattering at faces missed too. For adsorbates in eight small cells, a cutoff of 570 eV, a thicker slab and a denser self-consistent mesh each moved drift_lost by at most 1.5%, four times the summed k-points by at most 3% (but one bare face's by 7%), and a deeper and finer relaxation by at most 6%. Cells 1.5 times as wide moved it by at most 3% for four rough faces and by +13% for an oxidised one, and raised four lone adsorbates' cross-sections by 0 to 23%. A smearing of 0.2 eV can itself change a face's reflections. Quantum wave packets, in tight-binding models fitted to DFT, were run on wide unrelaxed films 4 to 10 nm thick, with a lifetime of 15 fs. Their rise over the bulk's resistivity was the following multiple of this model's for the same finite film: 1.07 to 1.4 for rough Cu(111) and Cu(100), 1.4 to 1.6 for rough Rh(111), 1.6 to 2.4 for rough Mo(100), 0.8 to 0.9 for flat Cu(111), 1.2 to 1.3 for flat Rh(111), and 1.6 to 1.9 for flat Mo(100). On flat Cu(100) they gave a rise of 2 to 4%, where this model gives under 0.5%."}, {"for": ["an ordered layer of H, with one on each of the face's smallest repeats", "an ordered layer of O, with one on each of the face's smallest repeats"], "about": "Plane-wave PAW DFT in the DFT code gave the probabilities with which the face reflects each Bloch state at the Fermi level of a half-infinite crystal into each other one. Boltzmann's equation then gave what that costs a current along the face, with the crystal's own band velocities and one mean free path for all states. Nothing is fitted. Structures were relaxed in r²SCAN (with rVV10 under a sheet), in cells about 1 nm wide, but for steps and ordered layers. A learned potential first relaxed any defects and roughness, and annealed or melted any cover that was laid at random, which may have ordered. All methods share those structures. Faces and their endings were chosen by their geometry, and not by their energies. drift_lost is 0 for a face that keeps every electron's velocity along it, and 1 for a diffuse one, and it passes 1 where electrons are turned back. One minus it is the specularity that gives a thick film the same resistivity under Fuchs' boundary condition on this crystal's own Fermi surface. That isn't the one that the free-electron formula would fit, nor the share that keeps its wavevector. The added resistivity times the thickness is for one such face on a film that is much thicker than the mean free path, and doesn't depend on that path. Both are means over the current's directions in the face, unless one is named. A point defect's cross-section is the rise in drift_lost over the flat bare face's, times the area for each defect. The atoms are frozen. Left out are roughness on scales beyond the cell, any conduction by surface states or by a covering layer itself, collisions while an electron lingers at the face, and a thin film's own quantised bands. This method missed its lab check. The main method differed from 14 measured rises in resistivity of thin single-crystal films, of 6 elemental metals, by a factor of 1.8 on average (all too low), with a guessed roughness or cover and the other face diffuse. In the one magnet it was over fourfold too low. It differed from 12 measured effects of covering or roughening a face by a factor of 2.0 on average, and on differences between one metal's covers did hardly better than predicting none. Nearly all of those measurements are from one laboratory. No compound has a firm check. Earlier calculations of scattering at faces missed too. For adsorbates in eight small cells, a cutoff of 570 eV, a thicker slab and a denser self-consistent mesh each moved drift_lost by at most 1.5%, four times the summed k-points by at most 3% (but one bare face's by 7%), and a deeper and finer relaxation by at most 6%. Cells 1.5 times as wide moved it by at most 3% for four rough faces and by +13% for an oxidised one, and raised four lone adsorbates' cross-sections by 0 to 23%. A smearing of 0.2 eV can itself change a face's reflections. Quantum wave packets, in tight-binding models fitted to DFT, were run on wide unrelaxed films 4 to 10 nm thick, with a lifetime of 15 fs. Their rise over the bulk's resistivity was the following multiple of this model's for the same finite film: 1.07 to 1.4 for rough Cu(111) and Cu(100), 1.4 to 1.6 for rough Rh(111), 1.6 to 2.4 for rough Mo(100), 0.8 to 0.9 for flat Cu(111), 1.2 to 1.3 for flat Rh(111), and 1.6 to 1.9 for flat Mo(100). On flat Cu(100) they gave a rise of 2 to 4%, where this model gives under 0.5%."}], "members": [{"member": "flat and bare", "r²SCAN": 0.109, "PBEsol": 0.111, "LAK": 0.11}, {"member": "an ordered layer of H, with one on each of the face's smallest repeats", "note": "It has one in each 9.0 Å². The layer's amount and order were imposed, and its stability wasn't tested. The layer was given the face's own period, so it can change no wavevector along it, as one with a moiré or with disorder could.", "r²SCAN": 0.551, "PBEsol": 0.575, "LAK": 0.539}, {"member": "an ordered layer of O, with one on each of the face's smallest repeats", "note": "It has one in each 9.0 Å². The layer's amount and order were imposed, and its stability wasn't tested. The layer was given the face's own period, so it can change no wavevector along it, as one with a moiré or with disorder could.", "r²SCAN": 0.254, "PBEsol": 0.271, "LAK": 0.262}], "agreement": {"margin": 0.02, "all methods": {"on_each_member's_sign": {"agree": 3, "disagree": 0}, "on_each_pair's_order": {"agree": 3, "disagree": 0}}, "PBEsol against r²SCAN": {"on_each_member's_sign": {"agree": 3, "disagree": 0}, "on_each_pair's_order": {"agree": 3, "disagree": 0}, "mean_difference": 0.0143, "mean_absolute_difference_as_percent_of_the_mean_size": 4.7, "mean_absolute_difference_in_changes_between_members_as_percent_of_their_mean_size": 5.0}, "LAK against r²SCAN": {"on_each_member's_sign": {"agree": 3, "disagree": 0}, "on_each_pair's_order": {"agree": 3, "disagree": 0}, "mean_difference": -0.001, "mean_absolute_difference_as_percent_of_the_mean_size": 2.3, "mean_absolute_difference_in_changes_between_members_as_percent_of_their_mean_size": 4.5}}}]}